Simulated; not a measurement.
{"formula": "BiMnGaO5", "space_group": "Pbam", "property": "band gap and magnetic moments under pressure", "method": {"name": "r²SCAN+U (U = 1.7 eV on Mn), from cells of slightly less and more volume with the shape and atoms relaxed, at 0 K", "program": "dft", "known_error": "In our tests of r²SCAN on nine mostly stiff crystals without moments, the gap's dE/d ln V was on average 1.0 eV from the measured one and its dE/dP 7 meV per GPa, though a soft crystal's error per GPa can be many times that, and those tests say nothing of a magnet's slopes."}, "notes": ["The slopes leave out spin–orbit coupling, which can change them.", "The remaining notes are on the crystal's structure and ground state.", "In our tests on oxides, the gap in r²SCAN with a U missed measured ones by 0.5 eV on average, and was about as often too wide as too narrow.", "r²SCAN+U can choose the wrong magnetic order, or give one to a crystal that really has none."], "caution": "The crystal's structure or ground state is in some doubt; see the notes after the results.", "values": {"gap_slope_with_pressure_meV_per_GPa": 6.6, "gap_slope_with_log_volume_eV": -1.14, "least_direct_gap_slope_with_log_volume_eV": -1.17, "log_moment_slope_with_log_volume": 0.46, "hydrostatic_bulk_modulus_GPa": 171}, "structure": {"cell": {"a": 7.479, "b": 8.577, "c": 5.746}, "sites": [["Bi", "4g", 0.1451, 0.3355, 0], ["Mn", "4e", 0, 0, 0.2549], ["Ga", "4h", 0.1121, 0.6455, 0.5], ["O", "4f", 0, 0.5, 0.2824], ["O", "4g", 0.1547, 0.0531, 0], ["O", "4h", 0.1491, 0.0712, 0.5], ["O", "8i", 0.1079, 0.7988, 0.2531]], "relaxed_in": "r²SCAN+U (U = 1.7 eV on Mn)", "starting_structure": "a guess, made by putting other elements into another crystal's structure, and relaxing or resizing it with learned potentials"}, "ground_state": {"method": "r²SCAN+U", "program": "dft", "energy_above_hull_meV_per_atom": 0, "band_gap_eV": 1.38, "band_gap_with_spin_orbit_eV": 1.33, "magnetic_order": "antiferromagnetic"}, "notes_on_the_results": {"notes": ["With 2% less and more volume (steps of 0.02 in ln V), and the shape and atoms relaxed, in the same magnetic order, the pressure changes by +3.59 and −3.27 GPa, which is a bulk modulus of 171 GPa. Each 1% of volume changes a by 0.50%, b by 0.22% and c by 0.28%.", "The r²SCAN+U gap changes by +20 meV when squeezed and by −25 meV when stretched, so dE/d ln V is −1.14 eV and dE/dP is 6.6 meV per GPa.", "The least direct gap changes by +20 meV when squeezed and by −27 meV when stretched, so its dE/d ln V is −1.17 eV and its dE/dP is 6.8 meV per GPa.", "The integral of the spin density's size, which is 0.42 μB per atom, changes by −0.89% when squeezed and by +0.94% when stretched, so d ln m/d ln V is 0.46.", "The remaining notes are on the crystal's structure and ground state.", "In rougher runs, whose k-points may differ, another magnetic order lies only 2.5 meV per Mn above the one that is given, and has a gap in r²SCAN+U that is about 0.3 eV narrower."]}, "run_times": {"this_property": ["r²SCAN+U relaxation in a fixed cell, 6 runs (32 atoms, 120 k-points, spin-polarised): from 71 s (3 steps) to 3.0 min (5 steps) on 16 vCPUs, summing to 11 min.", "r²SCAN+U single point with band energies, 3 runs (32 atoms, 120 k-points, bands at 36 k-points, spin-polarised): 44 to 52 s each on 16 vCPUs (AMD EPYC), summing to 2.4 min.", "Together these used 3.6 vCPU-hours."]}}